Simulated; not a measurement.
{"formula": "Ca4Rh3H12", "space_group": "Im-3m", "property": "orbital make-up of the electronic states", "method": {"name": "r²SCAN, with Löwdin's projections of the states", "program": "our DFT code", "known_error": "In our tests on 61 crystals, our DFT code and VASP agreed within 0.05 eV on a centre and 1 point on a share nine times in ten, but another choice of orbitals often changes a share by 10 to 60% of itself, and typically moves a centre by 0.1 eV, or by 0.3 for an early metal's d and 0.7 for a metal's p."}, "notes": ["Our DFT code projects the states on free atoms' orbitals, made orthogonal by Löwdin's method, and our own script averages over energy, so counts and shares are approximate.", "A shell's centre is the mean energy of the middle 80% of its filled states, over all its element's atoms, and its marks are the means around their 10% and 90% points. Its count includes its share of the bonds, so a formally empty shell has one too.", "Energies are from the Fermi level, and states are counted down to −12 eV. A shell may have gaps between its marks, so its centre is a mean and needn't be a level. Weight in a distant band can pull a mark far out, and the centre too.", "Densities of states are of both spins, and are converged to about 5%, except beside narrow peaks and in dips. Those at the Fermi level are averaged over about 0.1 eV, so beside a steep edge they take in its tail.", "The rest of the states lies in shells that aren't named, such as most elements' outer s, or in no orbital, as between the atoms. Most metals' empty p shells aren't projected on, so their neighbours' counts and shares take in part of that weight.", "The empty d shell of Ca is projected on for the shares, and not for the counts.", "The d shell of Ca is wide enough to take in part of the neighbours' states, so its weight at the Fermi level can be too high."], "structure": {"cell": {"a": 7.26}, "sites": [["Ca", "8c", 0.25, 0.25, 0.25], ["Rh", "6b", 0, 0.5, 0.5], ["H", "12d", 0.25, 0, 0.5], ["H", "12e", 0.2669, 0, 0]], "relaxed_in": "r²SCAN", "starting_structure": "a calculated one from the Materials Project"}, "values": {"filled_shells": {"Rh 4d": {"electrons_per_atom": 8.6, "centre_eV": -3.6, "lower_mark_eV": -6.9, "upper_mark_eV": -1.9}, "H 1s": {"electrons_per_atom": 1.3, "centre_eV": -6.01, "lower_mark_eV": -8.1, "upper_mark_eV": -3.5}}, "states_at_the_fermi_level_per_eV_per_atom": 0.13, "mean_states_per_eV_per_atom_in_ranges_from_the_fermi_level": {"−1.5 to 0 eV": 0.12, "−0.3 to 0 eV": 0.12, "0 to 0.3 eV": 0.15, "0 to 1.5 eV": 0.16}, "shares_at_the_fermi_level_percent": {"Rh 4d": 45, "Ca 3d": 27, "H 1s": 19, "the rest": 9}, "states_at_the_fermi_level_per_eV_per_atom_of_its_element": {"Ca 3d": 0.17, "Rh 4d": 0.37, "H 1s": 0.038}}, "ground_state": {"method": "r²SCAN", "program": "our DFT code", "energy_above_hull_meV_per_atom": 0, "magnetic_order": "none"}, "notes_on_the_results": {"notes": ["Within 1.5 eV of the Fermi level the density of states, per eV and atom and averaged over about 0.1 eV, is highest (0.33) at the upper end of that range. Within 1.5 eV of the Fermi level it is lowest (0.091) at +0.90 eV."]}, "run_times": {"this_property": ["Our DFT code, r²SCAN single point with density of states, 2 runs (19 atoms, 7×7×7 k-mesh, 13×13×13 k-mesh for the density of states): 9 to 10 s each on 16 vCPUs (AMD EPYC).", "Of these, the runs added for the analysis of the shells (methods run: r²SCAN) used 2.4 vCPU-minutes.", "Of these, the runs added for the analysis of the Fermi level (methods run: r²SCAN) used 2.7 vCPU-minutes.", "A calculation may also rest on runs that weren't added for it."]}}